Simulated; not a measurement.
{"formula": "HgIn2Te4", "space_group": "I-42m", "property": "the electronic and static permittivities, Born charges and optical vibrations at Γ", "method": {"name": "the dielectric response, starting from the crystal as relaxed in PBE+D3", "program": "our DFT code", "run_in": "PBE+D3", "as_run": ["Our DFT code calculated the response to a field and the vibrations at Γ by perturbation theory in PBE+D3, for the relaxed crystal. The k-mesh may be coarse for the vibrations. It wasn't refined further, since a small error in their forces would change the static permittivity by under 4%."], "by_quantity": ["birefringence: PBE+D3, of the electrons alone, at long wavelengths; in size", "refractive index: PBE+D3, of the electrons alone, at long wavelengths"], "in_general": "Perturbation theory gives the electronic permittivity and, except in most magnets, the Born charges. Where it can't take the ground state's functional, another stands in. Harmonic vibrations give the ions' part. Against measurements, r²SCAN's electronic permittivity was typically 5% off (HSE06's 2%), at worst 31% high or 66% low, and the top frequency 3%. Across 120 crystals, r²SCAN's static permittivity was typically 4% off below 20, and 21% above. Our DFT code gives the electrons' response and force constants. A repeat uses VASP. Our own scripts take slopes where runs give only forces or Berry phases, impose symmetry and sum rules, find the modes, and apply Gonze and Lee's formulas.", "caveats": ["In our tests r²SCAN's ε∞ was 7% above measurement in GaAs, but 29% in Cu₂O, whose band edge has d states.", "Two orderings of Hg and In have been reported. This is the one in I-42m, and the one in I-4 is calculated apart."]}, "caution": "Some of these results are doubtful; see the notes after them.", "structure": {"cell": {"a": 6.2, "c": 12.558}, "sites": [["Hg", "2a", 0, 0, 0], ["In", "4d", 0, 0.5, 0.25], ["Te", "8i", 0.285, 0.285, 0.1104]], "relaxed_in": "PBE+D3", "starting_structure": "a guess, made by ordering Hg and In as in a defect stannite, in the cell of an entry of the Crystallography Open Database"}, "values": {"electronic_permittivity": 12.49, "static_permittivity": 17.0, "refractive_index": 3.535, "birefringence": 0.098, "lowest_optical_vibration_at_Γ_in_cm⁻¹": 36, "highest_vibration_at_Γ_without_the_longitudinal_shift_in_cm⁻¹": 174, "highest_vibration_at_Γ_with_the_longitudinal_shift_in_cm⁻¹": 186}, "notes_on_the_results": {"notes": ["Our DFT code calculated the response to a field and the vibrations at Γ by perturbation theory in PBE+D3, for the relaxed crystal. The k-mesh may be coarse for the vibrations. It wasn't refined further, since a small error in their forces would change the static permittivity by under 4%.", "Electronic permittivity ε∞, with the ions held: 12.72 in the plane of a and b and 12.03 along c, with a mean of 12.49. Well below the gap and above the vibrations, the mean gives a refractive index of 3.535, and the birefringence is 0.098, with the lower index for a field along c. In PBE+D3, whose gaps are usually too narrow, the least direct gap is only 0.44 eV, so the index and the figures that follow from it may be too large. In our tests r²SCAN's ε∞ was 7% above measurement in GaAs, but 29% in Cu₂O, whose band edge has d states.", "Born charges in e, as means over directions: Hg +2.69, In +2.88, Te −2.11 (principal values −2.77, −2.42 and −1.15).", "Static permittivity, with the ions free and the cell held: 16.6 in the plane of a and b and 18.0 along c, with a mean of 17.0. Of the 4.54 that the ions add to the mean, 1.18 comes from the vibration at 46 cm⁻¹ (kinetic energy 65% Hg and 31% Te), 1.16 from that at 152 cm⁻¹ (52% Te and 48% In) and 1.15 from that at 117 cm⁻¹ (57% Te and 38% Hg). The polar vibrations' mean frequency, weighted by what each adds and taken over inverse squares, is 77 cm⁻¹.", "Optical vibrations at Γ, without the longitudinal shift, in cm⁻¹: 36* (×2), 46*, 53, 60* (×2), 98, 115*, 117* (×2), 124, 124, 152* (×2), 154* (×2), 170, 174*. Those marked * are infrared-active. The lowest one's kinetic energy is 38% Hg, 38% Te and 25% In, and the highest one's 72% In and 27% Te. With the field that a long polar wave brings, the highest frequency in any direction is 186 cm⁻¹."], "on_the_method": {"caveats": ["In PBE+D3, whose gaps are usually too narrow, the least direct gap is only 0.44 eV, so the index and the figures that follow from it may be too large."]}}, "run_times": {"this_calculation": ["Our DFT code, PBE+D3 DFPT Γ-point phonons, permittivity and Born charges with their ground state (7 atoms, 147 k-points, 1,560-point non-uniform k-mesh for the field's response in a reduced basis): 8.2 min on 16 vCPUs (Intel Xeon)."]}}